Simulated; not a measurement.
{"property": "migration barrier, by several methods", "host": "BeO", "host_structure": "wurtzite", "defect": "interstitial Na", "charge": 1, "unpaired_electrons": 0, "definition": "The highest point of the lowest path that was found on which the guest can travel without end in at least one direction, counted from the defect's lowest form (a form is a relaxed local minimum), at a fixed charge and spin. As for diffusion in equilibrium, the path needn't pass through that form, though a guest that starts there has to get out of it first. The guest may take a host atom's site while that atom stays beside it (within 3.3 Å for the lowest form, unless the path has a lower one, and about 4.6 Å on the way, or 0.3 Å more in the larger cell). It leaves out the energy to form the defect, and any trapping at others. That path is r²SCAN's, for travel within the (0 0 1) plane. Only this charge was tried. It needn't be the stable one at a given Fermi level.", "in_every_method": "The structures are r²SCAN's, in fixed supercells on the host's r²SCAN lattice, and the other methods' values are at those. A method shares the doubts of those that it builds on. There is no zero-point, thermal or spin–orbit term, and the two functionals have no added dispersion term. The values are for supercells with no spin polarisation, and a state with opposite moments on two parts of the defect can be lower. A charged cell has a uniform background, and no correction, which would nearly cancel in a barrier.", "check_against_measurements": "The only measured barriers of interstitials in oxides were of H, Li and He in TiO₂, SnO₂ and In₂O₃. The methods agreed far better with each other than with those. The search can miss a lower form or path, which no later method would mend, and a measured barrier can include trapping or be along a harder direction.", "methods": [{"method": "r²SCAN", "program": "dft", "how": "Plane-wave PAW DFT, on the host's r²SCAN lattice, with the supercell fixed and all atoms free. Forms were relaxed from many starts and joined by climbing-image elastic bands, in r²SCAN at 420 eV, in 144 sites with one mean-value k-point. The search then went on from its low forms and hops in 432 sites with the Γ point. In all it took 98 relaxations and 75 bands in r²SCAN. r²SCAN's barrier is from single points on the deciding structures, at 520 eV with one mean-value k-point. Those runs were made earlier, and aren't among the times below.", "known_error": "It missed 5 measured barriers in oxides by 0.42 eV on average (at worst 1.16 too low).", "barrier_eV": 0.63}, {"method": "HSE06", "program": "dft", "how": "r²SCAN's value, plus the change from r²SCAN to HSE06 in self-consistent single points, in 144 sites at 520 eV with one mean-value k-point.", "known_error": "It missed 5 measured barriers in oxides by 0.44 eV on average (at worst 1.17 too low).", "barrier_eV": 0.57}, {"method": "RPA+ on r²SCAN's orbitals", "program": "dft", "how": "r²SCAN's value, plus the change from r²SCAN to exact exchange with random-phase correlation and a local short-range correction, evaluated once on r²SCAN's orbitals. That is for the whole cell of 144 sites at 500 eV, without the cores' correlation, at the one k-point (½, ½, 0).", "known_error": "It missed 5 measured barriers in oxides by 0.47 eV on average (at worst 1.16 too low). Another k-point moved its change by up to 0.24 eV in a test with a small gap, and by 0.03 or less in four others.", "barrier_eV": 0.66, "each_run_with_its_scf": ["18.9 minutes on 32 vCPUs, with 22 GiB", "19.3 minutes on 32 vCPUs, with 22 GiB"]}, {"method": "RPA+ on HSE06's orbitals", "program": "dft", "how": "HSE06's value, plus the change from HSE06 to exact exchange with random-phase correlation and a local short-range correction, evaluated once on HSE06's orbitals. That is for the whole cell of 144 sites at 500 eV, without the cores' correlation, at the one k-point (½, ½, 0).", "known_error": "It missed 5 measured barriers in oxides by 0.47 eV on average (at worst 1.16 too low). Other k-points moved its change by up to 0.05 eV in five hops in Si and Ge.", "barrier_eV": 0.66, "each_run_with_its_scf": ["23.9 minutes on 32 vCPUs, with 28 GiB", "22.8 minutes on 32 vCPUs, with 28 GiB"]}, {"method": "CCSD(T) embedded in RPA+", "program": "dft", "how": "The value in RPA+ on HSE06's orbitals, plus the change when coupled cluster with singles, doubles and perturbative triples replaces it for 56 electrons on and around 1 Na, 6 O and 3 Be, in the same cell and at the same k-point. It keeps about 8 to 11 virtual natural orbitals for each occupied one, with an MP2 correction for more. The rest of the crystal stays in RPA+.", "known_error": "It missed 5 measured barriers in oxides by 0.46 eV on average (at worst 1.13 too low). A larger region or more virtual orbitals moved it by up to 0.03 eV in five simple closed-shell hops.", "barrier_eV": 0.66, "each_run_with_its_scf_and_rpa": ["54.8 minutes on 32 vCPUs, with 40 GiB", "52.4 minutes on 32 vCPUs, with 38 GiB"]}], "warnings_in_those_runs": {"correlation_precision": "With these settings, the correlated method runs partly below double precision."}, "structures": {"about": "r²SCAN's places in the smaller cell, in Å, of the atoms near the change, at the minimum and then at the saddle, where like atoms are paired by nearness. The saddle needn't lie beside the minimum, so the arrows needn't show a single hop, and an atom's periodic image may be nearer to the guest than the place that is shown. A star marks CCSD(T)'s region.", "unit_cell_ang": [[2.69, 0.0, 0.0], [-1.345, 2.33, 0.0], [0.0, 0.0, 4.37]], "supercell_ang": [[0.0, 9.319, 0.0], [-8.071, -4.66, 0.0], [0.0, 0.0, 13.109]], "atoms": ["Na* 0.00 0.00 0.00 → 0.07 1.17 -0.02", "O* 0.00 1.28 1.39 → -0.01 1.22 1.80", "Be* 0.00 1.28 -1.66 → 0.00 1.21 -1.88", "O* 1.40 0.41 -1.36 → 1.38 0.42 -1.40", "O* -1.40 0.41 -1.36 → -1.35 0.43 -1.37", "O* 1.38 -1.13 0.97 → 1.33 -1.07 0.97", "O* -1.38 -1.13 0.97 → -1.34 -1.07 0.97", "Be* 1.47 -1.24 -0.75 → 1.36 -1.13 -0.71", "Be* -1.47 -1.24 -0.75 → -1.35 -1.13 -0.70", "O* 0.00 2.79 -1.30 → 0.00 2.77 -1.37", "Be -1.39 0.51 1.68 → -1.41 0.40 1.74", "Be 1.39 0.51 1.68 → 1.41 0.40 1.75", "O 0.00 -1.90 -1.22 → 0.00 -1.89 -1.23", "Be 0.00 2.80 1.60 → -0.01 2.84 1.74", "Be 0.00 -1.93 1.54 → 0.00 -1.87 1.52", "Be 2.69 1.21 -0.69 → 2.71 1.21 -0.71", "O 2.68 1.21 0.97 → 2.64 1.20 0.97", "Be 1.34 3.53 -0.67 → 1.35 3.55 -0.70", "O 1.34 3.55 0.97 → 1.31 3.51 0.97", "Be -2.69 1.21 -0.69 → -2.69 1.21 -0.70", "Be -1.34 3.53 -0.67 → -1.35 3.54 -0.70", "O -2.68 1.21 0.97 → -2.65 1.20 0.97", "O -1.34 3.55 0.97 → -1.31 3.51 0.97", "O 2.67 2.75 -1.23 → 2.68 2.76 -1.23"]}, "run_times": ["r²SCAN single point, in the DFT code, 2 runs (145 atoms): 10 s each on 16 vCPUs (AMD EPYC).", "HSE06 single point, in the DFT code, 2 runs (145 atoms): 48 to 51 s each on 16 vCPUs (AMD EPYC).", "RPA+ single point on r²SCAN's orbitals, in the DFT code, 2 runs (145 atoms): 1,137 to 1,159 s each on 32 vCPUs (AMD EPYC).", "RPA+ single point on HSE06's orbitals, in the DFT code, 2 runs (145 atoms): 1,370 to 1,439 s each on 32 vCPUs (AMD EPYC).", "CCSD(T) within RPA+ single point on HSE06's orbitals, in the DFT code, 2 runs (145 atoms): 3,148 to 3,290 s each on 32 vCPUs (AMD EPYC)."]}